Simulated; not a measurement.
{"formula": "K3Ga2(PO4)3", "space_group": "Pna2_1", "property": "electric field gradients and quadrupole couplings", "method": {"name": "r²SCAN", "program": "dft", "known_error": "In our tests on 74 crystals, 83 quadrupole couplings of various elements lay typically 10% from the measured ones, and within 25% four times in five, though small ones can be far off."}, "notes": ["The gradients are for atoms at rest. Vzz is the tensor's principal value of largest size. A coupling is the size of eQVzz/h, for the isotope's tabulated quadrupole moment Q (Stone, IAEA, INDC(NDS)-0833, 2021). A site's number counts its element's sites in the structure's order.", "The remaining notes are on the crystal's structure and ground state.", "The gap in r²SCAN is typically 20 to 30% too narrow, by our tests."], "caution": "Some of these results are doubtful; see the notes after them.", "values": {"sites": {"K1": {"Vzz_1e21_V_per_m2": 1.59, "asymmetry": 0.58, "isotope": "39K", "quadrupole_coupling_size_MHz": 2.33, "highest_NQR_line_MHz": 1.23}, "K2": {"Vzz_1e21_V_per_m2": -0.82, "asymmetry": 0.91, "isotope": "39K", "quadrupole_coupling_size_MHz": 1.19, "highest_NQR_line_MHz": 0.674}, "K3": {"Vzz_1e21_V_per_m2": -1.68, "asymmetry": 0.62, "isotope": "39K", "quadrupole_coupling_size_MHz": 2.45, "highest_NQR_line_MHz": 1.3}, "Ga1": {"Vzz_1e21_V_per_m2": 1.27, "asymmetry": 0.89, "Vzz_axis": "at 79° to its shortest bond (to O)", "isotope": "69Ga", "quadrupole_coupling_size_MHz": 5.23, "highest_NQR_line_MHz": 2.94}, "Ga2": {"Vzz_1e21_V_per_m2": -3.43, "asymmetry": 0.95, "Vzz_axis": "towards a neighbouring O", "isotope": "69Ga", "quadrupole_coupling_size_MHz": 14.2, "highest_NQR_line_MHz": 8.11}, "P1": {"Vzz_1e21_V_per_m2": -3.47, "asymmetry": 0.14}, "P2": {"Vzz_1e21_V_per_m2": -4.08, "asymmetry": 0.12}, "P3": {"Vzz_1e21_V_per_m2": -4.77, "asymmetry": 0.67}, "O1": {"Vzz_1e21_V_per_m2": 10.6, "asymmetry": 0.5, "isotope": "17O", "quadrupole_coupling_size_MHz": 6.58, "highest_NQR_line_MHz": 1.89}, "O2": {"Vzz_1e21_V_per_m2": 11.6, "asymmetry": 0.27, "isotope": "17O", "quadrupole_coupling_size_MHz": 7.21, "highest_NQR_line_MHz": 2.13}, "O3": {"Vzz_1e21_V_per_m2": 10.4, "asymmetry": 0.46, "isotope": "17O", "quadrupole_coupling_size_MHz": 6.44, "highest_NQR_line_MHz": 1.86}, "O4": {"Vzz_1e21_V_per_m2": 7.78, "asymmetry": 0.15, "isotope": "17O", "quadrupole_coupling_size_MHz": 4.81, "highest_NQR_line_MHz": 1.44}, "O5": {"Vzz_1e21_V_per_m2": 10.2, "asymmetry": 0.62, "isotope": "17O", "quadrupole_coupling_size_MHz": 6.32, "highest_NQR_line_MHz": 1.78}, "O6": {"Vzz_1e21_V_per_m2": 7.62, "asymmetry": 0.12, "isotope": "17O", "quadrupole_coupling_size_MHz": 4.72, "highest_NQR_line_MHz": 1.41}, "O7": {"Vzz_1e21_V_per_m2": 10.1, "asymmetry": 0.6, "isotope": "17O", "quadrupole_coupling_size_MHz": 6.26, "highest_NQR_line_MHz": 1.77}, "O8": {"Vzz_1e21_V_per_m2": 10.9, "asymmetry": 0.45, "isotope": "17O", "quadrupole_coupling_size_MHz": 6.73, "highest_NQR_line_MHz": 1.95}, "O9": {"Vzz_1e21_V_per_m2": 10.8, "asymmetry": 0.38, "isotope": "17O", "quadrupole_coupling_size_MHz": 6.67, "highest_NQR_line_MHz": 1.95}, "O10": {"Vzz_1e21_V_per_m2": 7.78, "asymmetry": 0.09, "isotope": "17O", "quadrupole_coupling_size_MHz": 4.82, "highest_NQR_line_MHz": 1.44}, "O11": {"Vzz_1e21_V_per_m2": 7.88, "asymmetry": 0.13, "isotope": "17O", "quadrupole_coupling_size_MHz": 4.88, "highest_NQR_line_MHz": 1.46}, "O12": {"Vzz_1e21_V_per_m2": 11.2, "asymmetry": 0.3, "isotope": "17O", "quadrupole_coupling_size_MHz": 6.93, "highest_NQR_line_MHz": 2.04}}}, "structure": {"cell": {"a": 8.697, "b": 17.047, "c": 8.424}, "sites": [["K", "4a", 0.0084, 0.098, 0], ["K", "4a", 0.0478, 0.8527, 0.0281], ["K", "4a", 0.1804, 0.4902, 0.726], ["Ga", "4a", 0.1319, 0.3321, 0.1839], ["Ga", "4a", 0.1535, 0.6595, 0.197], ["P", "4a", 0.1517, 0.2853, 0.837], ["P", "4a", 0.2043, 0.6867, 0.8282], ["P", "4a", 0.2379, 0.9974, 0.7565], ["O", "4a", 0.0312, 0.29, 0.701], ["O", "4a", 0.0355, 0.6576, 0.8133], ["O", "4a", 0.0602, 0.2955, 0.9944], ["O", "4a", 0.0933, 0.0353, 0.6937], ["O", "4a", 0.1209, 0.556, 0.2319], ["O", "4a", 0.1822, 0.1333, 0.2509], ["O", "4a", 0.209, 0.1987, 0.8406], ["O", "4a", 0.2098, 0.7728, 0.7652], ["O", "4a", 0.219, 0.4268, 0.1438], ["O", "4a", 0.2214, 0.8435, 0.3134], ["O", "4a", 0.2318, 0.9715, 0.9276], ["O", "4a", 0.2366, 0.6931, 0.0091]], "relaxed_in": "r²SCAN", "starting_structure": "a measured one from the Crystallography Open Database"}, "ground_state": {"method": "r²SCAN", "program": "dft", "energy_above_hull_meV_per_atom": 0, "magnetic_order": "none"}, "notes_on_the_results": {"notes": ["By Löwdin's projections, Ga1's p orbital along the axis of Vzz holds 0.39 electrons, and the two across it 0.40 each on average; Ga2's p orbital along the axis of Vzz holds 0.42 electrons, and the two across it 0.40 each on average. These counts move charge from anions to cations, so they compare only between sites with like neighbours, and to about 0.03 electron. In our tests an imbalance of under 0.2 electron followed the gradient poorly.", "Where the asymmetry is near 1, Vzz's sign and axis say little."]}, "run_times": {"this_property": ["r²SCAN single point with electric field gradients (80 atoms, 36 k-points): 87 s on 16 vCPUs (Intel Xeon).", "r²SCAN single point (80 atoms, 36 k-points): 83 s on 16 vCPUs (AMD EPYC).", "Together these used 45 vCPU-minutes."]}}